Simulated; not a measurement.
{"formula": "Fe3Pd6Cu2", "space_group": "C2/m", "property": "electric field gradients and quadrupole couplings", "method": {"name": "r²SCAN", "program": "our DFT code", "known_error": "In our tests on 74 crystals, none a known magnet or with a U, 83 quadrupole couplings lay typically 10% from the measured ones, but small ones can be far off, and in four salts with nearly degenerate d orbitals Fe's Mössbauer splittings were mostly 1.6 to 3 times too large."}, "notes": ["The gradients are for atoms at rest. Vzz is the tensor's principal value of largest size. A coupling is the size of eQVzz/h, for the isotope's tabulated quadrupole moment Q (Stone, IAEA, INDC(NDS)-0833, 2021). A site's number counts its element's sites in the structure's order.", "The gradients are those of the magnetic state, whose order, uneven filling of the orbitals or slight distortion can give a site a gradient or an asymmetry that the structure's symmetry forbids. Where it makes a site's atoms differ, the largest is given. An NQR line leaves out the hyperfine field of that order, which would split it.", "The remaining notes are on the crystal's structure and ground state.", "r²SCAN puts the magnetic metals Cr, Fe and Co too low in energy beside many of their compounds, so one that has been made can seem unstable, most of all where that element is among its competing phases.", "r²SCAN can give a metal moments that are too large, or that the real one lacks, and can choose the wrong order."], "caution": "Some of these results are doubtful; see the notes after them.", "values": {"sites": {"Fe1": {"Vzz_1e21_V_per_m2": -2.47, "asymmetry": 0.35}, "Fe2": {"Vzz_1e21_V_per_m2": -3.12, "asymmetry": 0.87}, "Pd1": {"Vzz_1e21_V_per_m2": 2.06, "asymmetry": 0.84, "isotope": "105Pd", "quadrupole_coupling_size_MHz": 32.9, "highest_NQR_line_MHz": 8.92}, "Pd2": {"Vzz_1e21_V_per_m2": -2.87, "asymmetry": 0.89, "isotope": "105Pd", "quadrupole_coupling_size_MHz": 45.8, "highest_NQR_line_MHz": 12.3}, "Pd3": {"Vzz_1e21_V_per_m2": -3.0, "asymmetry": 0.81, "isotope": "105Pd", "quadrupole_coupling_size_MHz": 47.9, "highest_NQR_line_MHz": 13.1}, "Cu": {"Vzz_1e21_V_per_m2": 1.53, "asymmetry": 0.14, "Vzz_axis": "along b", "isotope": "63Cu", "quadrupole_coupling_size_MHz": 8.15, "highest_NQR_line_MHz": 4.09}}}, "structure": {"cell": {"a": 13.553, "b": 3.873, "c": 5.971, "beta": 105.67}, "sites": [["Fe", "2a", 0, 0, 0], ["Fe", "4i", 0.0931, 0, 0.4521], ["Pd", "4i", 0.1764, 0, 0.9092], ["Pd", "4i", 0.2778, 0, 0.3717], ["Pd", "4i", 0.4657, 0, 0.2656], ["Cu", "4i", 0.3594, 0, 0.8226]], "relaxed_in": "r²SCAN", "starting_structure": "a calculated one from the Alexandria database"}, "ground_state": {"method": "r²SCAN", "program": "our DFT code", "energy_above_hull_meV_per_atom": 54, "magnetic_order": "ferromagnetic"}, "notes_on_the_results": {"notes": ["By Löwdin's projections, Cu's d orbitals hold 9.76 electrons, and dxy + dx²−y² − (dxz + dyz)/2 − dz² is 0.00, with z along the axis of Vzz. These counts move charge from anions to cations, so they compare only between sites with like neighbours, and to about 0.03 electron. A positive imbalance makes Vzz more positive, but uneven p orbitals, which aren't counted, often outweigh it.", "The gradient at Pd1, Pd2 and Pd3 is what is left of large parts that cancel. In our repeats of gradients over 0.3 × 10²¹ V/m² that passed our other checks, our DFT code's and VASP's sizes differed by over a quarter at 3 of 36 sites of Pd and 12 of 55 of Pt.", "At Fe1, Fe2, Pd1, Pd2 and Pd3, a coarser mesh of k-points may change the gradient by up to a quarter, or by 0.04 × 10²¹ V/m² where it is small.", "Where the asymmetry is near 1, Vzz's sign and axis say little."]}, "run_times": {"this_property": ["Our DFT code, r²SCAN single point with electric field gradients, 2 runs (11 atoms, spin-polarised): 69 s (588 k-points) and 2.3 min (1,440 k-points) on 16 vCPUs (AMD EPYC).", "Our DFT code, r²SCAN single point (11 atoms, 588 k-points, spin-polarised): 75 s on 16 vCPUs (AMD EPYC).", "Together these used 76 vCPU-minutes."]}}